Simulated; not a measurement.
{"title": "Selective deposition: binding and first reactions of Ru(chd)(CO)₃ [tricarbonyl(1,3-cyclohexadiene)ruthenium] on bare cubic TaN(100), distorted", "notation": "A star marks what is bound to the surface. chd is 1,3-cyclohexadiene and CO is carbonyl.", "series": [{"series": "Selective deposition: Ru(chd)(CO)₃ [tricarbonyl(1,3-cyclohexadiene)ruthenium] on each surface", "what_changes": "the surface"}, {"series": "Selective deposition: each precursor on bare cubic TaN(100), distorted", "what_changes": "the precursor"}], "method": {"slab": "The slab was cut from the bulk crystal, with 3 atomic layers. The lowest is held at the bulk's places. The best arrangements from annealing with the learned potential PET-MAD-S were at most 0.01 eV lower in DFT. For this record DFT relaxed all but the 32 held atoms of the slab's 96 (Ta₄₈N₄₈), in a periodic cell of 12.41 by 12.41 Å at 90° (1.54 nm²) that is 27.5 Å high.", "dft": "Plane-wave PAW DFT, with a cutoff of 540 eV (around which the plane waves fade out), a 3×3 mesh of k-points centred on Γ, Gaussian smearing of 0.2 eV and a dipole correction. Each gas is one molecule in a box, at the same cutoff. Structures were converged on r²SCAN+rVV10's own forces, to 0.03 eV/Å unless a doubt says otherwise, by our optimiser, in which a learned potential only chooses the next point. Each energy is then a single point with a search for lower electronic states, magnetic ones included. The values in optB88-vdW, rev-vdW-DF2 and RPBE are such single points on r²SCAN+rVV10's structures, and not those methods' own minima or saddles. RPBE has no dispersion term, so can put a state that dispersion binds, as it does a large adsorbed molecule, far too high.", "search_for_poses": "Poses of the whole molecule were proposed by the learned potential PET-MAD-S 1.6.0 and another learned potential, from 240 starts and by brief heating. DFT relaxed 7 of the lowest. The bound state is the lowest that stayed whole, of those and of the reactions' own starts, and a lower one may exist.", "search_for_reactions": "The sorts of reaction were chosen by rule, from the molecule's groups and the face's sites. Each was searched with the potential PET-MAD (PET-MAD-S 1.6, learned from r²SCAN without spin), with D3(BJ) added, from many docked starts at a few sites of each kind and from the lowest poses, by climbing from half-made bonds and by driving them. It would flatten this face, so its forces on the face's atoms were shifted to vanish at DFT's structure. DFT followed the likeliest paths of the likeliest sorts, going by their tops and by how firmly their products are held. A product is its own path's, and a lower one may lie at another site. A saddle has a negative curvature in DFT, and was followed down on both sides. No barrier was searched for between the gas, the bound state and a path's own start. A lower path, or another reaction altogether, may exist.", "warnings": "The optimiser's points go through the program's interface for dynamics, which can warn of a trajectory's energy whenever the search jumps to an unrelated structure. A real change of electronic state at a given structure shows against its single point, and is then listed as a doubt.", "states": "All of these are r²SCAN+rVV10's, unless a key names another method. An atom's number is its place in the cell, and a bonded neighbour is any atom within about 1.3 times the sum of the covalent radii, which at a saddle can be a mere contact. Energies count from the surface before the step, with any arriving gas far away. An imaginary wavenumber is from DFT's curvature along a direction that the optimiser's model gave, so its size is a lower limit. Atoms' moments are Hirshfeld's. Where a molecule has no bound empty level, its LUMO is a state of its box. A d band's centre is taken from 10 eV below the Fermi level to 5 eV above. The dipole is the whole cell's, and is positive where its positive end is on top. Lists of vibrations hold the other atoms still, and so can give a smaller imaginary one. Positions are those of the molecule and the atoms that hold it, with the vacuum along +z."}, "known_errors": ["This method's transition states missed our check against measurements: r²SCAN+rVV10 put 18 of 19, mostly of small molecules on silicon and metals, lower against the gas than experiments do, and was off by 0.38 eV on average (76% of their mean size, or 3.7 decades in a rate at 250 °C), and rev-vdW-DF2 by 0.30 eV (59%). A second check judged r²SCAN+rVV10's mean errors by pass marks that we fixed beforehand. Its measurements are mostly of small molecules, and its desorptions mostly of weakly bound ones, near 200 K. The 55 free-energy barriers to desorption from metals were 22% off, mostly too high, which passes, but is no better than guessing one value for all (rev-vdW-DF2 was 30% off, mostly too low, and misses). Without Au and Ag r²SCAN+rVV10's error is 32%, which would miss. The 31 on bare oxides and graphite were 18% off, which passes (rev-vdW-DF2 was 29% off, and misses). The 20 prefactors of desorption were 1.5 decades off, mostly too high, which only just passes, but is no better than guessing one value for all. The 16 free-energy barriers to a first reaction on metals were 26% off, mostly too low, which misses (rev-vdW-DF2 was 26% off, mostly too low, and misses). The 14 free-energy barriers to a layer's decomposition on metals were 51% off, mostly too high, which misses, and is no better than guessing one value for all (rev-vdW-DF2 was 50% off, and misses). The worst was four times too high, in a perfect layer that left its fragments no free site, and 3 more layers gave no value. The 10 chances that a precursor reacts at a collision were 4.2 decades off, too high in 8, which misses, and is no better than guessing one value for all (rev-vdW-DF2 was 4.0 decades off, too high in 8, and misses). About half of those references are our estimates from the dose that saturates a face, whereas the calculation is for its best site. The 12 chances that H₂ or CH₄ reacts at a collision with a metal were 1.6 decades off, too high in 12, which passes (rev-vdW-DF2 was 1.0 decades off, too high in 10, and passes). The 43 full layers' densities were 27% off, which misses. On metals the outcome was right for 42 of 43 molecules that react on heating, and 18 of 27 that leave whole, which misses. Another 5 of its slowest cases hadn't ended. No rate was checked for a precursor of Mo, Ru or Hf, on a native oxide, or for any precursor on a layer.", "In r²SCAN+rVV10, 39 bound states moved by 0.02 eV on average (1% of the binding), and by 0.2 eV at most. The tops of 34 fastest reactions moved by 0.11 eV (11% of the barrier): four were lower by 0.1 to 0.5 eV, and three were higher, the worst by 0.8 and 1.2 eV. Once a slower reaction's top fell by 0.5 eV, which made it the fastest. Both searches share their potentials and their rules for sites, so they can miss the same path.", "Outside the rates, energies are electronic ones, extrapolated to no smearing, with no zero-point, thermal or entropy terms and no spin–orbit coupling. They hold for this slab and coverage, and the slab's size wasn't varied for this case.", "The face is one ideal slab, without steps, defects or impurities other than any that its description names, and it carries one such molecule in each cell.", "These are calculated steps on ideal slabs, and no forecast of whether or where a film grows, even where the methods agree. A rule that we built on such steps called 22 of 50 published cases of selective deposition rightly (44%), where always saying “no selectivity” gets 25.", "The TaN(100) slab isn't in its lowest form. The values here count from the slab as it was prepared, unless they say otherwise. We didn't test whether a state has taken a lower form.", "Our TaN(100) has only three planes, which may be too few. "], "doubts": ["Real cubic TaN has vacancies. This perfect, thin slab distorts, which lifts one top N in four and lowers the energy by about 0.17 eV for each top Ta. That pattern is this cell's, not a measured one, and an adsorbate can change it.", "Some of these results are doubtful; see the notes after them."], "binding": {"value": {"quantity": "adsorption energy, which is negative where it binds. With its sign turned it's the barrier to desorption, if none lies in the way of adsorption", "eV": {"r²SCAN+rVV10": -3.29, "optB88-vdW": -2.9, "rev-vdW-DF2": -2.74, "RPBE": -0.41}, "agreement": "The slab's 3 methods with dispersion agree on the sign, and span 0.55 eV, or 17% of r²SCAN+rVV10's value. RPBE, without dispersion, has the same sign as r²SCAN+rVV10."}, "relaxed_poses_above_the_lowest_in_r²SCAN+rVV10_eV": "0.00, 0.00, 0.00, 0.19 (it reacted), 0.20 (it reacted), 0.33 (it reacted), 0.45. These are the relaxations' own energies, before any search for a lower magnetic state.", "held_by": "6 bonds between its C and the face's Ta and 3 bonds between its O and the face's Ta", "shortest_distances_Å": {"its C to the face's Ta": 2.04, "its O to the face's Ta": 2.12}, "its_most_stretched_bond": "C–O, by 12%", "states": {"the surface alone": {"bonded_neighbours_Å": {"Ta69": "N53 2.12, N81 2.15, N84 2.19, N85 2.20, N88 2.38", "Ta73": "N57 2.12, N92 2.15, N89 2.19, N88 2.20, N85 2.37"}, "bader_charges_e": {"Ta69": 1.82, "Ta73": 1.83}, "moments_muB": {"cell": 0.01, "Ta69": -0.04, "Ta73": 0.02}, "work_function_eV": 3.34, "d_band_centres_from_the_fermi_level_eV": {"Ta69": -0.01, "Ta73": -0.02}, "dipole_e_Å": 0.37}, "the free molecule": {"bonded_neighbours_Å": {"Ru97": "C112 1.91, C114 1.91, C116 1.91, C101 2.19, C102 2.19, C100 2.22, C103 2.22", "C112": "O113 1.15, Ru97 1.91", "C114": "O115 1.15, Ru97 1.91"}, "bader_charges_e": {"Ru97": 0.85, "C112": 1.0, "C114": 0.99}, "homo_lumo_gap_eV": {"r²SCAN+rVV10": 4.21}}, "the bound molecule": {"bonded_neighbours_Å": {"Ta69": "C112 2.04, N88 2.18, N85 2.19, N81 2.28, N84 2.30, N53 2.44", "Ta73": "C114 2.17, C116 2.24, N85 2.22, N89 2.23, N92 2.31, N88 2.41, N57 2.44", "Ru97": "C116 1.91, C114 1.94, C112 2.13, C102 2.18, C101 2.21, C103 2.26, C100 2.31", "C112": "O113 1.28, Ta69 2.04, Ta70 2.69, Ru97 2.13", "C114": "O115 1.26, Ru97 1.94, Ta73 2.17, Ta76 2.64"}, "bader_charges_e": {"Ta69": 2.06, "Ta73": 2.04, "Ru97": 0.66, "C112": 0.22, "C114": 0.33, "sum over the atoms from the gas": -2.31}, "moments_muB": {"cell": -0.08, "Ta69": 0.02, "Ta73": 0.0, "Ru97": 0.0, "C112": 0.01, "C114": 0.0}, "work_function_eV": 3.51, "dipole_e_Å": 0.15}}, "vibrations": {"method": "r²SCAN+rVV10, harmonic, with imaginary wavenumbers written as negative", "moving_atoms": "C9H8O3Ru", "zero_point_energy_less_the_reactants_eV": -0.01, "wavenumbers_per_cm": [3181, 3166, 3143, 3122, 3074, 3027, 2992, 2976, 1496, 1493, 1460, 1459, 1444, 1432, 1408, 1362, 1338, 1288, 1261, 1241, 1204, 1160, 1142, 1080, 1042, 1012, 994, 937, 920, 892, 853, 837, 812, 796, 675, 631, 611, 591, 567, 560, 537, 500, 486, 465, 459, 433, 397, 385, 357, 342, 324, 274, 270, 238, 195, 176, 169, 136, 129, 111, 67, 52, 35]}, "positions_Å": "N53 7.72 4.49 8.17; N57 10.92 4.79 8.29; Ta69 7.86 4.69 10.60; Ta70 7.67 7.73 10.34; Ta73 10.88 4.76 10.73; Ta74 10.87 7.82 10.27; Ta76 10.92 1.75 10.28; N81 6.16 6.17 10.28; N84 6.23 3.07 10.48; N85 9.34 6.24 10.17; N88 9.25 3.07 10.19; N89 12.53 6.21 10.33; N92 12.52 3.17 10.39; Ru97 9.60 4.85 13.19; C98 7.43 5.70 15.28; C99 7.08 4.24 14.92; C100 8.31 3.47 14.53; C101 9.57 3.73 15.10; C102 9.89 5.11 15.34; C103 8.87 6.02 14.98; H104 7.25 5.87 16.35; H105 6.78 6.40 14.75; H106 6.60 3.74 15.77; H107 6.37 4.22 14.09; H108 8.15 2.46 14.15; H109 10.33 2.96 15.20; H110 10.88 5.41 15.66; H111 9.13 7.08 14.95; C112 7.98 5.87 12.26; O113 7.76 7.13 12.38; C114 10.47 3.35 12.32; O115 10.67 2.11 12.39; C116 10.62 6.25 12.38; O117 10.85 7.48 12.39"}, "notes_on_the_binding": ["In optB88-vdW the atoms' moments differ much from r²SCAN+rVV10's in the surface alone and the bound molecule.", "In rev-vdW-DF2 the atoms' moments differ much from r²SCAN+rVV10's in the surface alone and the bound molecule.", "In RPBE the atoms' moments differ much from r²SCAN+rVV10's in the surface alone and the bound molecule."], "reactions": [{"sort": "scission of one of its C–H bonds on the face's metal atoms", "equation": "Ru(chd)(CO)₃ → C₉H₇O₃Ru* + H*, by C–H scission, on the face's metal atoms", "reacting_bonds": {"where_the_path's_search_began": "at a C bonded to two C and two H, with the molecule's H brought to a Ta atom bonded to five N, and its C to a Ta atom bonded to five N", "bonds_to_break": ["C99–H107"], "pairs_that_the_search_drew_together": ["H107–Ta65", "C99–Ta69"]}, "outcome": "One saddle was found on the path.", "doubts": ["Some of these results are doubtful; see the notes after them."], "values": [{"quantity": "barrier, from the bound molecule to the highest saddle", "eV": {"r²SCAN+rVV10": 1.38, "optB88-vdW": 1.25, "rev-vdW-DF2": 1.29, "RPBE": 1.62}, "agreement": "The slab's 3 methods with dispersion span 0.13 eV, or 9% of r²SCAN+rVV10's value."}, {"quantity": "energy of the highest saddle, from the reactants apart", "eV": {"r²SCAN+rVV10": -1.9, "optB88-vdW": -1.65, "rev-vdW-DF2": -1.44}}, {"quantity": "reaction energy with all the products on the surface, from the reactants apart", "eV": {"r²SCAN+rVV10": -3.02, "optB88-vdW": -2.64, "rev-vdW-DF2": -2.44, "RPBE": 0.01}, "agreement": "The slab's 3 methods with dispersion agree on the sign, and span 0.58 eV, or 19% of r²SCAN+rVV10's value."}], "notes": ["In optB88-vdW the atoms' moments differ much from r²SCAN+rVV10's in the surface before the step, the path's start, the saddle and the path's end.", "In rev-vdW-DF2 the atoms' moments differ much from r²SCAN+rVV10's in the surface before the step, the path's start, the saddle and the path's end.", "In RPBE the atoms' moments differ much from r²SCAN+rVV10's in the surface before the step, the path's start, the saddle and the path's end."], "states": [{"state": "the path's start", "is": "a minimum", "energy_eV": -3.29, "lengths_Å": {"C99–H107": 1.09, "H107–Ta65": 4.27, "C99–Ta69": 4.41}, "bonded_neighbours_Å": {"Ta65": "N49 2.13, N84 2.19, N96 2.19, N81 2.22, N93 2.25", "Ta69": "C112 2.04, N88 2.18, N85 2.19, N81 2.28, N84 2.30, N53 2.44", "C99": "H107 1.09, H106 1.10, C100 1.51, C98 1.54", "H107": "C99 1.09"}, "bader_charges_e": {"Ta65": 1.86, "Ta69": 2.06, "C99": 0.08, "H107": -0.01, "sum over the atoms from the gas": -2.31}, "moments_muB": {"cell": -0.08, "Ta65": -0.01, "Ta69": 0.02, "C99": 0.0, "H107": 0.0}, "work_function_eV": 3.51, "dipole_e_Å": 0.15, "other_bonds_since_the_reactants": "Ta69–C112, Ta70–C112, Ta70–O113, Ta73–C114, Ta73–C116, Ta74–C116, Ta74–O117, Ta76–C114 and 1 more formed, and Ta35–N94 parted"}, {"state": "the saddle", "is": "a saddle", "energy_eV": -1.9, "lengths_Å": {"C99–H107": 1.63, "H107–Ta65": 1.98, "C99–Ta69": 4.0}, "imaginary_wavenumber_per_cm": 958, "bonded_neighbours_Å": {"Ta65": "H107 1.98, N81 2.09, N84 2.10, N96 2.23, N49 2.37, N93 2.39", "Ta69": "C112 2.11, N85 2.20, N88 2.27, N81 2.31, N84 2.33, N53 2.37", "C99": "H106 1.08, C100 1.40, C98 1.51", "H107": "Ta65 1.98"}, "bader_charges_e": {"Ta65": 1.97, "Ta69": 1.93, "C99": -0.01, "H107": -0.28, "sum over the atoms from the gas": -2.68}, "moments_muB": {"cell": 0.59, "Ta65": -0.01, "Ta69": 0.0, "C99": 0.0, "H107": 0.0}, "work_function_eV": 3.69, "dipole_e_Å": -0.02, "other_bonds_since_the_reactants": "Ta69–C112, Ta70–C112, Ta70–O113, Ta73–C114, Ta73–C116, Ta74–C116, Ta74–O117, Ta76–C114 and 1 more formed, and Ta35–N94 and Ru97–C100 parted"}, {"state": "the path's end", "is": "a minimum", "energy_eV": -3.02, "lengths_Å": {"C99–H107": 3.87, "H107–Ta65": 1.78, "C99–Ta69": 4.37}, "bonded_neighbours_Å": {"Ta65": "H107 1.78, N81 2.12, N84 2.15, N96 2.21, N93 2.30, N49 2.38", "Ta69": "C112 2.04, N88 2.23, N85 2.24, N81 2.28, N84 2.31, N53 2.42", "C99": "H106 1.08, C100 1.35, C98 1.50", "H107": "Ta65 1.78"}, "bader_charges_e": {"Ta65": 2.06, "Ta69": 1.96, "C99": -0.04, "H107": -0.47, "sum over the atoms from the gas": -2.76}, "moments_muB": {"cell": -0.46, "Ta65": 0.01, "Ta69": 0.0, "C99": 0.0, "H107": 0.0}, "work_function_eV": 3.47, "dipole_e_Å": 0.18, "other_bonds_since_the_reactants": "Ta69–C112, Ta70–C112, Ta70–O113, Ta73–C114, Ta73–C116, Ta74–C116, Ta74–O117, Ta76–C114 and 1 more formed"}], "vibrations_at_its_top": {"method": "r²SCAN+rVV10, harmonic, with imaginary wavenumbers written as negative", "moving_atoms": "C9H8O3Ru", "zero_point_energy_less_the_reactants_eV": -0.25, "wavenumbers_per_cm": [3170, 3156, 3143, 3142, 3110, 3048, 2950, 1531, 1484, 1454, 1441, 1409, 1370, 1344, 1334, 1318, 1317, 1255, 1198, 1169, 1138, 1123, 1003, 999, 977, 954, 922, 910, 871, 835, 815, 770, 690, 619, 605, 569, 564, 550, 535, 505, 494, 466, 454, 423, 411, 390, 376, 371, 354, 340, 321, 257, 228, 201, 177, 173, 150, 145, 137, 104, 75, 52, -964]}, "positions_Å": {"the saddle": "N49 4.62 4.84 8.04; N53 7.74 4.46 8.13; Ta65 4.80 4.54 10.39; Ta69 7.81 4.79 10.48; Ta70 7.68 7.61 10.33; Ta73 10.90 4.64 10.74; Ta74 10.92 7.79 10.30; Ta76 10.89 1.77 10.34; N81 6.02 6.23 10.33; N84 6.27 3.05 10.48; N85 9.44 6.23 10.14; N88 9.18 3.01 10.17; N93 3.10 6.22 10.49; N96 3.12 3.08 10.53; Ru97 9.16 4.67 12.91; C98 6.32 5.15 14.45; C99 5.74 3.91 13.79; C100 6.55 2.79 13.67; C101 7.89 2.77 14.11; C102 8.48 3.86 14.81; C103 7.83 5.12 14.68; H104 5.84 5.24 15.43; H105 6.03 6.05 13.91; H106 4.68 3.75 13.96; H107 5.28 4.40 12.30; H108 6.13 1.86 13.29; H109 8.43 1.83 14.06; H110 9.36 3.71 15.41; H111 8.21 5.95 15.26; C112 7.88 6.03 12.19; O113 7.64 7.26 12.41; C114 10.42 3.20 12.28; O115 10.67 1.97 12.44; C116 10.52 5.98 12.38; O117 10.69 7.24 12.37", "the path's end": "N49 4.66 4.83 8.02; N53 7.72 4.46 8.13; Ta65 4.68 4.58 10.39; Ta69 7.81 4.78 10.53; Ta70 7.66 7.63 10.36; Ta73 10.89 4.71 10.70; Ta74 10.94 7.86 10.28; Ta76 10.87 1.79 10.31; N81 6.04 6.20 10.33; N84 6.22 3.09 10.51; N85 9.41 6.30 10.15; N88 9.16 3.04 10.21; N93 3.09 6.25 10.47; N96 3.07 3.06 10.51; Ru97 9.44 4.82 13.10; C98 7.09 4.90 14.98; C99 7.41 3.47 14.69; C100 8.68 3.00 14.74; C101 9.82 3.85 15.07; C102 9.59 5.24 15.25; C103 8.34 5.75 14.87; H104 6.63 5.00 15.98; H105 6.34 5.26 14.27; H106 6.60 2.80 14.42; H107 4.65 4.47 12.17; H108 8.89 1.97 14.50; H109 10.78 3.40 15.27; H110 10.41 5.89 15.52; H111 8.21 6.82 14.85; C112 7.90 5.95 12.20; O113 7.68 7.21 12.40; C114 10.52 3.32 12.25; O115 10.72 2.09 12.44; C116 10.63 6.09 12.34; O117 10.84 7.33 12.39"}, "notes_on_the_results": {"doubts": ["By the path's start, Ta35–N94 parted too. The energies include that.", "The single point of the surface before the step has a force of 0.10 eV/Å, where the run that made its structure had 0.03. That run had no spin, and the single point has moments.", "The single point of the path's start has a force of 0.21 eV/Å, where the run that made its structure had 0.02. That run had no spin, and the single point has moments.", "The single point of the saddle has a force of 0.18 eV/Å, where the run that made its structure had 0.02. That run had no spin, and the single point has moments.", "The single point of the path's end has a force of 0.14 eV/Å, where the run that made its structure had 0.03. That run had no spin, and the single point has moments.", "The program warned of the electronic state or energy of the path's end (changed order)."]}}, {"sort": "scission of its Ru–CO bond", "equation": "Ru(chd)(CO)₃ → Ru(chd)(CO)₂* + CO*", "reacting_bonds": {"where_the_path's_search_began": "with only the ligand brought to a Ta atom bonded to five N", "bonds_to_break": ["Ru97–C112"], "pairs_that_the_search_drew_together": ["C112–Ta69"]}, "outcome": "One saddle was found on the path. The product has a lower form, which a learned potential found and DFT relaxed, and the way to it wasn't calculated. The reaction energy is that form's.", "doubts": ["Some of these results are doubtful; see the notes after them."], "values": [{"quantity": "barrier, from the bound molecule to the highest saddle", "eV": {"r²SCAN+rVV10": 0.7, "optB88-vdW": 0.67, "rev-vdW-DF2": 0.69, "RPBE": 0.39}, "agreement": "The slab's 3 methods with dispersion span 0.03 eV, or 4% of r²SCAN+rVV10's value."}, {"quantity": "energy of the highest saddle, from the reactants apart", "eV": {"r²SCAN+rVV10": -2.59, "optB88-vdW": -2.22, "rev-vdW-DF2": -2.05, "RPBE": -0.02}, "agreement": "The slab's 3 methods with dispersion agree on the sign, and span 0.54 eV, or 21% of r²SCAN+rVV10's value."}, {"quantity": "reaction energy with all the products on the surface, from the reactants apart", "eV": {"r²SCAN+rVV10": -2.84, "optB88-vdW": -2.58, "rev-vdW-DF2": -2.38, "RPBE": -0.37}, "agreement": "The slab's 3 methods with dispersion agree on the sign, and span 0.46 eV, or 16% of r²SCAN+rVV10's value. RPBE, without dispersion, has the same sign as r²SCAN+rVV10."}], "notes": ["In optB88-vdW the atoms' moments differ much from r²SCAN+rVV10's in the surface before the step, the path's start, the saddle, the path's end and the settled product.", "In rev-vdW-DF2 the atoms' moments differ much from r²SCAN+rVV10's in the surface before the step, the path's start, the saddle, the path's end and the settled product.", "In RPBE the atoms' moments differ much from r²SCAN+rVV10's in the surface before the step, the path's start, the saddle, the path's end and the settled product."], "states": [{"state": "the saddle", "is": "a saddle", "energy_eV": -2.59, "lengths_Å": {"Ru97–C112": 3.41, "C112–Ta69": 2.05}, "imaginary_wavenumber_per_cm": 22, "bonded_neighbours_Å": {"Ta69": "C112 2.05, N85 2.25, N88 2.27, N84 2.29, N81 2.29, N53 2.35", "Ru97": "C114 1.84, C116 1.88, C101 2.18, C102 2.19, C100 2.22, C103 2.28"}, "bader_charges_e": {"Ta69": 1.9, "Ru97": 0.66, "C112": 0.48, "sum over the atoms from the gas": -2.35}, "moments_muB": {"cell": -0.06, "Ta69": 0.0, "Ru97": 0.0, "C112": 0.0}, "work_function_eV": 3.8, "dipole_e_Å": -0.09, "other_bonds_since_the_reactants": "Ta70–C112, Ta70–O113, Ta73–C114, Ta73–C116, Ta74–C116, Ta74–O117, Ta76–C114 and Ta76–O115 formed, and N57–Ta73 parted"}, {"state": "the settled product", "bonded_neighbours_Å": {"Ta69": "C112 2.08, N88 2.14, N85 2.21, N81 2.23, N84 2.33, N53 2.34", "Ru97": "C116 1.83, C114 1.97, C101 2.21, C102 2.21, C100 2.22, C103 2.24, Ta77 3.08", "C112": "O113 1.15, Ta69 2.08"}, "bader_charges_e": {"Ta69": 1.98, "Ru97": 0.47, "C112": 0.78}, "moments_muB": {"cell": 0.3, "Ta69": 0.0, "Ru97": 0.0, "C112": 0.0}, "work_function_eV": 3.81, "dipole_e_Å": -0.08}], "notes_on_the_results": {"doubts": ["At the saddle none of the step's own bonds is clearly forming or breaking: each is either well beyond a bond's length or little changed by the unstable mode, in which Ru97 moves most. So it's either a very loose saddle or that of another motion on the way, such as a group's turning. Values that rest on it are this path's, and a better path may lie lower.", "The single point of the surface before the step has a force of 0.10 eV/Å, where the run that made its structure had 0.03. That run had no spin, and the single point has moments.", "The single point of the path's start has a force of 0.18 eV/Å, where the run that made its structure had 0.03. That run had no spin, and the single point has moments.", "The single point of the saddle has a force of 0.19 eV/Å, where the run that made its structure had 0.03. That run had no spin, and the single point has moments.", "The single point of the path's end has a force of 0.18 eV/Å, where the run that made its structure had 0.03. That run had no spin, and the single point has moments.", "The single point of the settled product has a force of 0.21 eV/Å, where the run that made its structure had 0.02. That run had no spin, and the single point has moments."]}}, {"sort": "a reaction in which its C bonds to the face's N", "equation": "Ru(chd)(CO)₃ → RuC₉H₈O₃*, with new covalent bonds", "reacting_bonds": {"where_the_path's_search_began": "as in a pose that reacted while it was relaxed", "bonds_to_form": ["C112–N81"], "pairs_that_the_search_drew_together": ["O113–Ta65", "C112–Ta66", "C116–Ta66", "O117–Ta67"]}, "outcome": "One saddle was found on the path.", "doubts": ["Some of these results are doubtful; see the notes after them."], "values": [{"quantity": "barrier, from the bound molecule to the highest saddle", "eV": {"optB88-vdW": 1.19, "rev-vdW-DF2": 1.24, "RPBE": 0.91}}, {"quantity": "energy of the highest saddle, from the reactants apart", "eV": {"optB88-vdW": -1.71, "rev-vdW-DF2": -1.49, "RPBE": 0.5}}, {"quantity": "reaction energy with all the products on the surface, from the reactants apart", "eV": {"r²SCAN+rVV10": -2.9, "optB88-vdW": -2.47, "rev-vdW-DF2": -2.29, "RPBE": -0.23}, "agreement": "The slab's 3 methods with dispersion agree on the sign, and span 0.61 eV, or 21% of r²SCAN+rVV10's value. RPBE, without dispersion, has the same sign as r²SCAN+rVV10."}], "notes": ["Where two minima follow each other on the path, the saddle between them wasn't located. They can differ in conformation or in bonding.", "In optB88-vdW the atoms' moments differ much from r²SCAN+rVV10's in the surface before the step, the path's start, the saddle and the path's end.", "In rev-vdW-DF2 the atoms' moments differ much from r²SCAN+rVV10's in the surface before the step, the path's start, the saddle and the path's end.", "In RPBE the atoms' moments differ much from r²SCAN+rVV10's in the surface before the step, the path's start, the saddle and the path's end."], "states": [{"state": "the saddle", "is": "a saddle", "lengths_Å": {"C112–N81": 2.02, "O113–Ta65": 2.08, "C112–Ta66": 2.1, "C116–Ta66": 2.86, "O117–Ta67": 2.26}, "imaginary_wavenumber_per_cm": 197, "bonded_neighbours_Å": {"Ta65": "O113 2.08, N84 2.22, N96 2.22, N49 2.22, N93 2.29, C112 2.41", "Ta66": "C112 2.10, N93 2.26, N82 2.31, N50 2.37, N81 2.44, N94 2.45", "Ta67": "N82 2.19, N51 2.20, N83 2.20, N94 2.25, N95 2.29, O117 2.26", "N81": "Ta70 1.97, Ta69 2.08, Ta66 2.44", "C112": "O113 1.28, Ta66 2.10, Ta65 2.41, Ru97 2.12", "O113": "C112 1.28, Ta65 2.08", "C116": "O117 1.19, Ru97 1.86", "O117": "C116 1.19, Ta67 2.26"}, "bader_charges_e": {"Ta65": 1.84, "Ta66": 1.78, "Ta67": 1.99, "N81": -1.35, "C112": 0.33, "O113": -1.23, "C116": 0.73, "O117": -1.28, "sum over the atoms from the gas": -1.19}, "moments_muB": {"cell": -0.13, "Ta65": 0.0, "Ta66": 0.0, "Ta67": 0.01, "N81": 0.0, "C112": 0.0, "O113": 0.0, "C116": 0.0, "O117": 0.0}, "work_function_eV": 3.38, "dipole_e_Å": 0.25, "other_bonds_since_the_reactants": "Ta65–N81 parted"}, {"state": "the path's end", "is": "a minimum", "energy_eV": -2.9, "lengths_Å": {"C112–N81": 1.43, "O113–Ta65": 1.92, "C112–Ta66": 2.24, "C116–Ta66": 2.82, "O117–Ta67": 2.24}, "bonded_neighbours_Å": {"Ta65": "O113 1.92, N93 2.23, N96 2.26, N84 2.27, N49 2.32, C112 2.33", "Ta66": "N93 2.24, N82 2.27, N94 2.28, N50 2.31, C112 2.24", "Ta67": "N51 2.19, N83 2.20, N82 2.23, N94 2.23, N95 2.30, O117 2.24", "C112": "O113 1.42, N81 1.43, Ru97 2.23, Ta66 2.24, Ta65 2.33", "O113": "C112 1.42, Ta65 1.92", "C116": "O117 1.20, Ru97 1.83", "O117": "C116 1.20, Ta67 2.24"}, "bader_charges_e": {"Ta65": 1.95, "Ta66": 1.78, "Ta67": 1.97, "N81": -1.35, "C112": 0.27, "O113": -1.09, "C116": 0.74, "O117": -1.28, "sum over the atoms from the gas": -1.13}, "moments_muB": {"cell": 0.2, "Ta65": 0.0, "Ta66": 0.0, "Ta67": -0.01, "N81": 0.0, "C112": 0.0, "O113": 0.0, "C116": 0.0, "O117": 0.0}, "work_function_eV": 3.44, "dipole_e_Å": 0.21, "other_bonds_since_the_reactants": "Ta65–C112 formed, and Ta38–N81, Ta65–N81 and Ta66–N81 parted"}], "notes_on_the_results": {"doubts": ["The single point of the surface before the step has a force of 0.10 eV/Å, where the run that made its structure had 0.03. That run had no spin, and the single point has moments.", "The single point of the path's start has a force of 0.20 eV/Å, where the run that made its structure had 0.02. That run had no spin, and the single point has moments.", "The single point of intermediate 1 has a force of 0.11 eV/Å, where the run that made its structure had 0.03. That run had no spin, and the single point has moments.", "The single point of the saddle has a force of 0.14 eV/Å, where the run that made its structure had 0.02. That run had no spin, and the single point has moments.", "The single point of the path's end has a force of 0.20 eV/Å, where the run that made its structure had 0.01. That run had no spin, and the single point has moments."]}}], "other_sorts_that_were_searched": [{"sort": "scission of one of its C–H bonds at the face's N", "equation": "Ru(chd)(CO)₃ → C₉H₇O₃Ru* + H*, by C–H scission, with the H going to the face's N", "outcome": "The potential ranked it behind those above, so DFT didn't follow it."}, {"sort": "scission of its Ru–chd bond", "equation": "Ru(chd)(CO)₃ → Ru(CO)₃* + chd*", "outcome": "The potential ranked it behind those above, so DFT didn't follow it."}], "rates": {"about": "Rates are by transition-state theory, from each named method's energies on r²SCAN+rVV10's structures, with a value for each temperature. The spread is the range of the methods' logarithms. rev-vdW-DF2 and optB88-vdW are close kin, so their agreement shows little. Gases are ideal, with their translation, rigid rotation, symmetry number and spin. Calculated vibrations are r²SCAN+rVV10's harmonic ones, of the whole molecule and of the surface's light atoms that it engages. A small imaginary one counts as real, and any under 50 cm⁻¹ is raised to that. Estimated vibrations come from a rule of ours, which turns a gas's rigid motions into soft vibrations and is fitted to calculated ones, so their prefactors are only typical ones. On 919 calculated states, most of them outside that fit, it misses the free energy's thermal part by 12% on average (about 13-fold in a rate at 280 °C), and by far more with bulky ligands, so it's shifted to match a like calculated state where there is one. Every site is taken to cover 0.2 nm², to match the calculated one, to ignore its neighbours and to trap each molecule that strikes it while it's empty. Desorption follows from that by detailed balance. “At once” marks a constant over kT/h, about 10¹³ s⁻¹, where this theory fails and no spread is given. A reaction's rate is how fast an unreacted site is converted for good, if that were its only reaction. A product can fall back until its by-product leaves, or until a further step uses it up, which is assumed to take a second. Only the time that a site spends unreacted is counted, so a rate can exceed that step's. An H atom that splits off an arriving molecule on a metal is assumed not to return. The rate includes the wait for a molecule, so it can't exceed the collisions, and methods that all reach that limit may still differ on the barrier. Tunnelling, other conformers and a weakly bound molecule's free gliding are left out, so the spread isn't the whole error. These are single steps on an ideal face, and not rates of growth.", "celsius": [150, 250, 350, 450], "gas_pressure_Pa": 10, "log10_collisions_with_a_site_per_second": [4.2, 4.2, 4.1, 4.1], "the_whole_molecule": {"vibrations": "calculated", "entropy_of_adsorption_J_per_mol_K_at_250_C_and_1_bar": -268, "desorption": {"log10_prefactor_per_second_at_250_C": 21.9, "log10_rate_constant_per_second": {"r²SCAN+rVV10": [-17.1, -9.6, -4.6, -1.0], "rev-vdW-DF2": [-10.6, -4.3, -0.1, 2.9], "optB88-vdW": [-12.5, -5.9, -1.4, 1.7], "spread": [6.5, 5.3, 4.5, 3.9]}}, "log10_share_of_sites_taken_if_it_did_not_react": {"r²SCAN+rVV10": [0.0, 0.0, 0.0, 0.0], "rev-vdW-DF2": [0.0, 0.0, 0.0, 0.0], "optB88-vdW": [0.0, 0.0, 0.0, 0.0], "spread": [0.0, 0.0, 0.0, 0.0]}}, "reactions": [{"equation": "Ru(chd)(CO)₃ → C₉H₇O₃Ru* + H*, by C–H scission, on the face's metal atoms", "note": "By r²SCAN+rVV10 at 250 °C its H could return within a second, so its rate holds only if that H is carried off.", "vibrations": "calculated", "over_its_transition_state_from_the_bound_molecule": {"log10_prefactor_per_second_at_250_C": 13.2, "log10_rate_constant_per_second": {"r²SCAN+rVV10": [-1.1, 1.6, 3.5, 4.9], "rev-vdW-DF2": [0.0, 2.5, 4.2, 5.5], "optB88-vdW": [0.5, 2.9, 4.6, 5.8], "spread": [1.6, 1.3, 1.1, 0.9]}}, "log10_reverse_rate_constant_per_second": {"r²SCAN+rVV10": [0.0, 2.4, 4.0, 5.2], "rev-vdW-DF2": [1.4, 3.5, 6.0], "optB88-vdW": [1.5, 5.1, 6.1]}, "log10_chance_that_a_colliding_molecule_reacts_before_it_leaves": {"r²SCAN+rVV10": [0.0, 0.0, 0.0, 0.0], "rev-vdW-DF2": [0.0, 0.0, 0.0, 0.0], "optB88-vdW": [0.0, 0.0, 0.0, 0.0], "spread": [0.0, 0.0, 0.0, 0.0]}, "log10_rate_per_site_per_second_if_it_were_the_only_reaction": {"r²SCAN+rVV10": [-1.1, 1.6, 3.4, 4.0], "rev-vdW-DF2": [0.0, 2.5, 3.9, 4.1], "optB88-vdW": [0.5, 2.9, 4.0, 4.1], "spread": [1.6, 1.3, 0.6, 0.1]}}, {"equation": "Ru(chd)(CO)₃ → Ru(chd)(CO)₂* + CO*", "note": "By r²SCAN+rVV10 at 150 °C its product mostly falls back, so its rate rests on the assumed further step, and would be higher if that is quicker, as when its parts move apart on the metal or one of them desorbs.", "vibrations": "calculated", "over_its_transition_state_from_the_bound_molecule": {"log10_prefactor_per_second_at_250_C": 13.4, "log10_rate_constant_per_second": {"r²SCAN+rVV10": [5.1, 6.7, 7.8, 8.6], "rev-vdW-DF2": [5.2, 6.8, 7.8, 8.6], "optB88-vdW": [5.4, 6.9, 8.0, 8.7], "spread": [0.3, 0.2, 0.2, 0.1]}}, "log10_rate_per_site_per_second_if_it_were_the_only_reaction": {"r²SCAN+rVV10": [-3.5, -2.4, -1.2], "rev-vdW-DF2": [-2.4, -1.5, -0.6], "optB88-vdW": [-1.9, -1.2, -0.6, -0.3]}}, {"equation": "Ru(chd)(CO)₃ → RuC₉H₈O₃*, with new covalent bonds", "note": "By r²SCAN+rVV10 at 150 °C its product mostly falls back, so its rate rests on the assumed further step, and would be higher if that is quicker.", "vibrations": "calculated and estimated", "over_its_transition_state_from_the_bound_molecule": {"log10_prefactor_per_second_at_250_C": 13.4, "log10_rate_constant_per_second": {"rev-vdW-DF2": [-1.3, 1.5, 3.4, 4.8], "optB88-vdW": [-0.7, 2.0, 3.8, 5.1]}}, "log10_rate_per_site_per_second_if_it_were_the_only_reaction": {"r²SCAN+rVV10": [-2.7, -1.8, -1.2, -0.7], "rev-vdW-DF2": [-3.4, -2.4, -1.2], "optB88-vdW": [-3.2, -2.2, -1.5]}}]}, "notes_on_the_results": {"doubts": ["The single point of the surface alone has a force of 0.10 eV/Å, where the run that made its structure had 0.03. That run had no spin, and the single point has moments.", "The single point of the bound molecule has a force of 0.21 eV/Å, where the run that made its structure had 0.02. That run had no spin, and the single point has moments."]}, "run_times": ["placing of the adsorbate's starts, by geometry alone: 9 s on 4 vCPUs (Intel Xeon).", "relaxations with a learned potential, and not DFT, 2 runs (117 atoms): 2 to 55 s each on one shared H100.", "anneals by molecular dynamics, and relaxations with a learned potential, and not DFT, 4 runs (117 atoms): 36 to 67 s each on one shared H100.", "search for poses with the learned potential PET-MAD-S 1.6.0 and D3 (117 atoms): 1,271 s on 16 vCPUs (AMD EPYC).", "r²SCAN+rVV10 relaxation, with the learned potential PET-MAD choosing the steps, 10 runs (96 to 117 atoms): 387 to 8,933 s each on 16 vCPUs (AMD EPYC, Intel Xeon).", "r²SCAN+rVV10 single point, with a search for lower electronic states, 12 runs (96 to 117 atoms): 3,287 to 13,031 s each on 32 vCPUs (AMD EPYC, Intel Xeon).", "r²SCAN+rVV10 relaxation of a molecule in the DFT code, with the learned potential PET-MAD choosing the steps (21 atoms): 39 s on 8 vCPUs (AMD EPYC).", "r²SCAN+rVV10 single point of a molecule in the DFT code, with a search for lower electronic states (21 atoms): 40 s on 8 vCPUs (AMD EPYC).", "search for the step's paths with the learned potential PET-MAD and D3(BJ), 4 runs (117 atoms): 2,606 to 4,269 s each on 32 vCPUs (AMD EPYC, Intel Xeon).", "r²SCAN+rVV10 search for saddles and their ends in the DFT code, with the learned potential PET-MAD choosing the steps, 3 runs (117 atoms): 4,901 to 13,633 s each on 32 vCPUs (AMD EPYC).", "r²SCAN+rVV10 single point, with a search for lower electronic states, 2 runs (117 atoms): 5,083 to 5,269 s each on 60 vCPUs (AMD EPYC).", "rev-vdW-DF2 single point, with a search for lower electronic states, 5 runs (96 to 117 atoms): 524 to 1,432 s each on 32 vCPUs (AMD EPYC, Intel Xeon).", "optB88-vdW single point, with a search for lower electronic states, 5 runs (96 to 117 atoms): 575 to 1,868 s each on 32 vCPUs (AMD EPYC, Intel Xeon).", "RPBE single point, with a search for lower electronic states, 5 runs (96 to 117 atoms): 717 to 2,959 s each on 32 vCPUs (AMD EPYC, Intel Xeon).", "rev-vdW-DF2 single point of a molecule in the DFT code, with a search for lower electronic states (21 atoms): 34 s on 8 vCPUs (AMD EPYC).", "optB88-vdW single point of a molecule in the DFT code, with a search for lower electronic states (21 atoms): 30 s on 8 vCPUs (AMD EPYC).", "RPBE single point of a molecule in the DFT code, with a search for lower electronic states (21 atoms): 24 s on 8 vCPUs (AMD EPYC).", "rev-vdW-DF2 single points on 3 structures in the DFT code, with a search for lower electronic states, 2 runs (117 atoms): 2,888 to 3,065 s each on 32 vCPUs (Intel Xeon).", "optB88-vdW single points on 3 structures in the DFT code, with a search for lower electronic states, 2 runs (117 atoms): 2,347 to 4,842 s each on 32 vCPUs (Intel Xeon).", "RPBE single points on 3 structures in the DFT code, with a search for lower electronic states, 2 runs (117 atoms): 5,366 to 6,079 s each on 32 vCPUs (Intel Xeon).", "r²SCAN+rVV10 force constants by finite differences in the DFT code, 35 runs (117 atoms): 2,039 to 11,770 s each on 16 vCPUs (AMD EPYC, Intel Xeon).", "r²SCAN+rVV10 force constants by finite differences in the DFT code (21 atoms): 882 s on 8 vCPUs (AMD EPYC)."]}